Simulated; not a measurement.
{"property": "core-level binding energies and their shifts (XPS)", "surface": "AlN(10-10), with one NH₂ on each top Al and one H on each top N", "species": "What this step leaves on the surface.", "step": "First ligand exchange, on AlN(10-10), with one NH₂ on each top Al and one H on each top N: SiCl₄ binds at N–H and loses Cl as HCl", "equation": "N–H* + SiCl₄ → N–SiCl₃* + HCl", "notation": "A star marks what is bound to the surface.", "molecules": ["SiCl₄, silicon tetrachloride", "HCl, hydrogen chloride"], "structure_from": "r²SCAN+rVV10 in our DFT code relaxed it, after a search with a learned potential. In that functional the step's energy is -0.17 eV, where a negative one is downhill. That doesn't show that the step occurs, and the product may have lower forms.", "series": ["Core levels after a step on several surfaces: SiCl₄ binds at X–H and loses Cl as HCl, changing the surface", "Core levels after a step on AlN(10-10), with one NH₂ on each top Al and one H on each top N: MCl₄ binds at N–H and loses Cl as HCl, changing the central atom M", "Core levels after a step on AlN(10-10), with one NH₂ on each top Al and one H on each top N: a precursor of Si binds at N–H and loses Cl as HCl, changing the rest of the precursor"], "slab": "The slab was cut from the bulk crystal, with 4 bilayers and the same ending on its back. That and the lowest 2 bilayers are held. The best arrangements from annealing with the learned potential PET-MAD-S were at most 0.01 eV lower in DFT. Here its cell has 48 Al, 60 N, 35 H, Si and 3 Cl in all, on 0.93 nm², which makes 1.08 of the added species per nm².", "definition": "A binding energy is the energy that takes one electron out of that atom's core shell, with the other electrons relaxed and the nuclei held, as in the main line of an X-ray photoelectron spectrum (XPS). It counts from the clean face's vacuum level, with the substrate's own lines held where they are on the clean face, as spectra are aligned in practice. A measured spectrum counts from the sample's Fermi level, and so lies several eV lower, so it's the distances between the lines here, the substrate's included, that compare with one. A shift is this line less the other, so that a positive one is a higher binding energy. Its initial-state part is the change in the depth of the shell's Kohn–Sham level without a hole, and its final-state part is the rest, which is negative where the hole is better screened. Satellites, multiplets and vibrations are left out.", "method": "Plane-wave PAW DFT in VASP 6.6.1, in r²SCAN, HSE06 and PBEsol, all on that one structure, with a cutoff of 450 eV, real-space projectors, Gaussian smearing of 0.05 eV, the Γ point, and the Coulomb kernel cut off across the vacuum. The PAW files are Al_GW, N_GW, H, Si_GW and Cl_GW. Each energy is the difference of two self-consistent total energies, with and without the hole (ΔSCF). The hole is spherical and has no spin, and the rest of the core is frozen. The runs have no spin. The electron leaves the slab. Our own classical correction turns the thin slab, with a hole in every cell, into a thick solid with one hole. It treats the hole as a charge in a layered dielectric (after Komsa and Pasquarello, Phys. Rev. Lett. 110, 095505, 2013), whose permittivity is the slab's own answer to a field in r²SCAN. With a hole the bands' fillings are held, with few or no empty bands, so VASP's warnings of too few bands and of their order are expected. The energy is minimised until a step gains under 3 meV, or for at most 16 steps (twice, if those still gain over 30), in PBEsol from the ground state's orbitals, and then in each other functional from the last one's. That aims at the state which grows out of the ground state, though where the hole pulls an empty level down, electrons can drift into it. Charges are Bader's, from critic2, and count the hole's own. They're only a rough guide to a shift, since a hole makes its atom's basin swell, and the border between two atoms of one element moves easily. So a species' gain of Bader electrons overstates what the hole draws from the slab, most of all where its atom is bonded to the surface. A bond here is a distance within about 0.4 Å of the sum of two covalent radii. For H that is 0.3 Å, so a line's fragment may be named without an H that bridges to the surface.", "scale": "The calculation gives only differences, so each functional is made to match one measured line of each element, which no shift depends on: Si 2p3/2 at 107.1 eV in SiH4 gas (our estimate from the 107.3 eV that Ozaki et al., 2016 give for Si 2p, which we take for the doublet's centre); Cl 2p3/2 at 207.39 eV in HCl gas (as given by Beach, 1985); N 1s at 405.52 eV in NH3 gas (as given by Jana and Herbert, 2023); Al 2p3/2 at 72.7 eV from the Fermi level in aluminium (as given by Preobrajenski et al., 2021), with HSE06 made to match r²SCAN on AlCl3 gas instead. ", "known_errors": "Our lab check was on OH, water and small molecules on oxides, half of them on TiO₂. r²SCAN missed 14 measured shifts between two lines of one element in one sample by 0.30 eV on average, or 11% of their mean size (HSE06 by 0.31 eV and PBEsol by 0.29 eV), and by 1.1 at most, and had the right sign in 14 of the 14 of 0.2 eV or more. It missed 4 distances between lines of unlike elements by 0.34 eV on average, or 0.16% (HSE06 by 0.26 eV and PBEsol by 0.53 eV), and by 0.5 at most. That met our own marks. It had no case like this one, with such a species on this sort of substrate, so these values' errors may be larger. The scale of Al is set in a metallic crystal, and carries over to other materials less well. On such scales r²SCAN's binding energies of gases were off from measurements by -0.1 to +0.1 eV for Sn, -1.2 to -0.3 eV for Ti, -1.1 to -0.3 eV for Cr, +0.3 to +0.4 eV for Fe and +0.2 to +0.9 eV for Co (at most 0.3%), and no other element was tested. A distance between such a line and another element's has that error too, and shifts between like compounds should be surer. On the molecules by which we chose the PAW files, r²SCAN's shifts differed on average from those of all-electron PySCF, whose whole core relaxes, by 0.18 eV for Si (7%; 6 molecules; 0.11 eV in the final-state part alone), 0.09 eV for Cl (3%; 7 molecules; 0.03 eV in the final-state part alone), 0.04 eV for N (1%; 8 molecules; 0.02 eV in the final-state part alone) and 0.15 eV for Al (6%; 6 molecules; 0.09 eV in the final-state part alone). In tests on a few insulators and semiconductors, a line moved by 0.03 eV on average and 0.16 at most with the holes twice as far apart, at the same coverage (21 holes, in PBEsol); by 0.03 eV on average and 0.10 at most with a thicker slab (9 holes, in PBEsol); by 0.01 eV on average and 0.08 at most with a finer k-mesh (15 holes, in PBEsol); by 0.03 eV on average and 0.13 at most with a cutoff of 600 eV and exact projectors (9 holes, in r²SCAN). Between our thin slabs of one compound, the distance of the substrate's own lines from each other varies by up to about 0.4 eV (0.7 in SrTiO₃). No shift of a surface species from a free molecule was checked against measurements, and such a one also has the error of the face's vacuum level. The lines are for this coverage, and include the field of the species in the other cells. In three PBEsol tests outside metals, a quarter of the coverage moved a line by 0.14 to 0.37 eV, or 14 to 27% of the species' change to the vacuum level. A line also depends on its structure: bonds 0.02 Å shorter moved one molecule's Hf 4f by 0.22 eV.", "substrate": {"about": "Its own lines are of a hole on one atom near the clean slab's middle, which is only 6 Å under its outermost atoms, moved by their initial-state shifts to the mean of that element's atoms there.", "binding_energy_eV": {"Al 2p3/2": {"r²SCAN": 77.44, "HSE06": 77.36, "PBEsol": 77.21}, "N 1s": {"r²SCAN": 400.87, "HSE06": 400.94, "PBEsol": 400.94}}, "electronic_permittivity_in_the_slab's_middle_in_r²SCAN": 4.1, "change_of_the_vacuum_level_from_the_clean_face's_in_r²SCAN_eV": 1.88}, "lines": [{"line": "Si 2p3/2", "atom": "Si1", "which_is": "Si in Cl3Si, bonded to 3 Cl, and to 2 N of the surface", "atoms_like_it_with_itself": 1, "bond_lengths_ang": {"Cl": [2.09, 2.17, 2.21], "surface N": [1.71, 1.98]}, "height_over_the_clean_face's_outermost_heavy_atom_ang": 1.2, "binding_energy_eV": {"r²SCAN": 106.38, "HSE06": 106.46, "PBEsol": 106.15}, "shifts": [{"from": "free SiCl4's Si bonded to 4 Cl", "eV": {"r²SCAN": -3.82, "HSE06": -3.82, "PBEsol": -3.83}, "initial-state_part_in_r²SCAN_eV": -2.57, "final-state_part_in_r²SCAN_eV": -1.25}], "in_r²SCAN": {"bader_charge_without_and_with_the_hole_e": [2.94, 2.4], "species'_gain_of_bader_electrons_with_the_hole": 0.54, "correction_for_the_hole's_images_already_included_eV": 4.17}}, {"line": "Cl 2p3/2", "atom": "Cl2", "which_is": "Cl in Cl3Si, bonded to Si", "atoms_like_it_with_itself": 1, "bond_lengths_ang": {"Si": [2.21]}, "height_over_the_clean_face's_outermost_heavy_atom_ang": 2.4, "binding_energy_eV": {"r²SCAN": 202.11, "HSE06": 202.08, "PBEsol": 202.13}, "shifts": [{"from": "free SiCl4's Cl bonded to Si", "eV": {"r²SCAN": -4.61, "HSE06": -4.64, "PBEsol": -4.57}, "initial-state_part_in_r²SCAN_eV": -3.36, "final-state_part_in_r²SCAN_eV": -1.25}], "in_r²SCAN": {"bader_charge_without_and_with_the_hole_e": [-0.77, 0.01], "species'_gain_of_bader_electrons_with_the_hole": 0.14, "correction_for_the_hole's_images_already_included_eV": 4.33}}, {"line": "Cl 2p3/2", "atom": "Cl3", "which_is": "Cl in Cl3Si, bonded to Si", "atoms_like_it_with_itself": 2, "bond_lengths_ang": {"Si": [2.09]}, "height_over_the_clean_face's_outermost_heavy_atom_ang": 2.7, "binding_energy_eV": {"r²SCAN": 203.11, "HSE06": 203.11, "PBEsol": 203.08}, "shifts": [{"from": "free SiCl4's Cl bonded to Si", "eV": {"r²SCAN": -3.6, "HSE06": -3.61, "PBEsol": -3.61}, "initial-state_part_in_r²SCAN_eV": -2.49, "final-state_part_in_r²SCAN_eV": -1.11}], "in_r²SCAN": {"bader_charge_without_and_with_the_hole_e": [-0.76, 0.02], "species'_gain_of_bader_electrons_with_the_hole": 0.17, "range_of_the_like_atoms'_initial-state_shifts_from_this_one_eV": [0.0, 0.34], "correction_for_the_hole's_images_already_included_eV": 4.37}}, {"line": "N 1s", "atom": "N4", "which_is": "surface N bonded to 2 H and Al, and to Si of the species", "atoms_like_it_with_itself": 1, "bond_lengths_ang": {"H": [1.02, 1.02], "Al": [1.93], "species Si": [1.98]}, "height_over_the_clean_face's_outermost_heavy_atom_ang": 0.1, "binding_energy_eV": {"r²SCAN": 402.97, "HSE06": 403.01, "PBEsol": 402.9}, "shifts": [{"from": "the substrate's own line", "eV": {"r²SCAN": 2.1, "HSE06": 2.07, "PBEsol": 1.96}, "initial-state_part_in_r²SCAN_eV": 1.17, "final-state_part_in_r²SCAN_eV": 0.93}], "in_r²SCAN": {"bader_charge_without_and_with_the_hole_e": [-1.67, -1.47], "correction_for_the_hole's_images_already_included_eV": 4.01}}, {"line": "N 1s", "atom": "N5", "which_is": "surface N bonded to H and Al, and to Si of the species", "atoms_like_it_with_itself": 1, "bond_lengths_ang": {"H": [1.02], "Al": [1.82], "species Si": [1.71]}, "hydrogen_bonds": ["accepted from N, 2.24 Å from the H"], "height_over_the_clean_face's_outermost_heavy_atom_ang": 0.0, "binding_energy_eV": {"r²SCAN": 401.01, "HSE06": 401.04, "PBEsol": 401.06}, "shifts": [{"from": "the substrate's own line", "eV": {"r²SCAN": 0.14, "HSE06": 0.1, "PBEsol": 0.12}, "initial-state_part_in_r²SCAN_eV": -0.4, "final-state_part_in_r²SCAN_eV": 0.54}], "in_r²SCAN": {"bader_charge_without_and_with_the_hole_e": [-1.96, -1.57], "correction_for_the_hole's_images_already_included_eV": 4.01}}], "agreement_of_the_functionals": {"shifts_whose_sign_they_agree_on": 5, "shifts_whose_sign_they_disagree_on": 0, "their_mean_span": "0.06 eV, or 2% of the shifts' mean size"}, "clean_face's_top_atoms'_binding_energies_in_r²SCAN_eV": ["N bonded to 2 H and Al, 0.0 Å deep: 401.86", "N bonded to H and 3 Al, 1.8 Å deep: 401.85", "N bonded to 4 Al, 2.7 Å deep: 400.91"], "structure": {"about": "In Å, with z along the outward normal. The atoms with lines are numbered, and the rest of the species and the slab's nearest atoms follow.", "cell_ang": [[10.556, 0.0, 0.0], [-4.685, 8.773, 0.0], [0.0, 0.0, 26.0]], "atoms": ["Si1 0.00 0.00 0.00", "Cl2 -0.76 -1.71 1.19", "Cl3 -0.39 1.40 1.51", "N4 0.88 1.43 -1.05", "N5 -1.14 -0.28 -1.23", "Cl 1.99 -0.85 0.16", "H -1.79 -0.99 -0.90", "H 1.77 1.64 -0.59", "H 0.31 2.23 -0.79", "Al -1.53 0.24 -2.94", "Al 1.13 1.71 -2.95", "H -0.27 -2.15 -2.10", "H 2.47 -0.80 -2.04", "H 0.09 3.83 -2.17", "H -3.74 -1.21 -0.43", "H -0.68 5.98 -0.48", "N 0.28 3.38 -3.09", "N 0.09 0.46 -3.88", "N -0.09 -2.49 -3.06", "H -2.60 2.27 -2.09", "N -2.65 -0.99 -3.85", "N -2.44 1.90 -3.04", "H 4.02 1.78 -0.71", "N 3.87 2.68 -1.14", "N 2.64 -1.03 -3.03", "N -4.05 -1.78 -1.21", "H -3.57 4.73 -0.45", "N 2.79 1.90 -3.83", "N -0.88 5.36 -1.26", "Al 0.97 -1.20 -3.89"]}, "run_times": ["the ground state of a slab in VASP, in PBEsol and then r²SCAN and then HSE06, with its answer to a field (147 atoms): 739 s on 16 vCPUs (AMD EPYC).", "a core hole of a slab in VASP, in PBEsol and then r²SCAN and then HSE06, 5 runs (147 atoms): 470 to 513 s each on 16 vCPUs (AMD EPYC, Intel Xeon)."]}